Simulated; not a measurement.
{"material": "amorphous SiO₂/largely crystalline HfO₂ with an oxide layer of 50% Pb and 50% Sr", "family": "dipole layers between amorphous silica and largely crystalline hafnia", "design": {"dopant": "Sr", "codopant": "Pb", "share": 50}, "added_cations_1e14_per_cm2": {"Pb": 3.63, "Sr": 3.63}, "method": "Learned potentials made this structure. NEP89 quenched the two films, and PET-MAD relaxed them, and then, with every mass set to 25 u, melted the middle of the stack at 5000 K, held it at 3200 K for 4.5 ps, cooled it to 1400 K in 9 ps and then to 100 K, and relaxed it. r²SCAN at 500 eV (PAW, Γ point, dipole correction) then relaxed it for up to 12 steps, towards 0.12 eV/Å. Atoms tagged 0 stayed where the potentials put them, and those tagged 2 moved as one body. The undoped stacks' and crystalline oxides' values were calculated beforehand in the DFT code, with the same PAW files. A threshold shift is the vacuum step of a blank, which is the same stack with a layer of HfO₂, less this stack's.", "check_against_measurements": "This method missed its check: for six elements, differences between mean shifts were 0.32 V off, where 0.25 was allowed and predicting no change gives 0.44. That supports a large change's direction, and not its size. The other quantities are unchecked. No measured shift was compared for Pb. Measured with Sr alone, in other stacks: the most negative of five caps of unknown dose (Kirsch et al., Applied Physics Letters, 2008), whose shifts were 0.25 to 0.6 V in size (Sivasubramani et al., VLSI Symposium 2007).", "limits": "There is no silicon channel, gate metal or fixed charge, and the layer was put at the interface by hand. The potentials have no explicit long-range electrostatics. PET-MAD's energies favour large dipoles more than r²SCAN's do, so it probably exaggerates differences between layers. The slab's free faces can set its gap. The melt's height is fixed by an assumed volume for each oxide, which the added thickness mostly repeats.", "note": "This is one small glass. Its step scatters from glass to glass by 0.6 to 1.2 V, depending on the layer, so only the mean of many is a prediction. A state's shares are as the DFT code divides it among the atoms, and another division would give other shares.", "zero_of_the_shifts": "The blank only adds HfO₂ to HfO₂, which should shift nothing, yet its vacuum step lies 0.26 ± 0.05 V from that of the stack with no layer, for an unknown cause. So the zero of these shifts is unsure by about that much, and those from the blank were mostly more negative than the measured ones.", "threshold_shift_of_all_cells_V": {"mean": -1.064, "standard_error": 0.081, "cells": 126, "mean_from_the_stack_with_no_layer": -0.791}, "r2SCAN": {"vacuum_step_hafnia_less_silica_eV": -1.329, "slab_gap_eV": 3.503, "highest_filled_state_shares": {"O": 0.95, "Si": 0.04, "Hf": 0.0, "Pb": 0.0, "Sr": 0.01}, "lowest_empty_state_shares": {"O": 0.42, "Si": 0.02, "Hf": 0.07, "Pb": 0.43, "Sr": 0.07}, "threshold_shift_V": -0.164, "largest_force_left_eV_per_angstrom": 0.061, "dopants": {"Pb": {"effective_coordination_number": 3.71, "oxygen_bond_angstrom": 2.363, "share_of_its_oxygens_on_Si": 0.38, "share_of_its_oxygens_on_Hf": 0.69}, "Sr": {"effective_coordination_number": 5.06, "oxygen_bond_angstrom": 2.491, "share_of_its_oxygens_on_Si": 0.39, "share_of_its_oxygens_on_Hf": 0.72}}, "Si_O_Si_bridges": 44, "oxygens_on_one_Si": 8, "O_O_bonds": 0}, "HSE06_on_that_structure": {"vacuum_step_hafnia_less_silica_eV": -1.444, "slab_gap_eV": 4.553}, "structure_from_the_learned_potentials": {"cell_angstrom": [10.5, 10.5, 29.0], "elements": "O Si Si O O Si Si O O Si O O Si O O O O O Si O O O O O O O O O Si O O Si O O O Si Si O O O Si O O O Si O O Si O O Si Si Si O Si O O O O Si O O Si Si Si O Si Si O O O O Hf Hf O Hf Hf O O O Hf Hf O O O O O O O O O O Hf O O O Hf Hf Hf O O O O O O Hf O Hf O O O O O O O O O Hf Hf Hf O O O Hf O O O Hf O O Hf Hf Hf O O Hf O O Hf O O Hf O Hf Pb Sr O Sr O O Pb O Sr Pb O O O Pb Sr O", "tags": "1000101111101001001100001010101011101111000010000101110001101010001001101211121122121222121222211212211122211212112222212111111212112122221111221111111111111111", "positions_angstrom": [[0.036, 10.255, 10.145], [2.773, 7.508, 5.966], [5.548, 6.995, 6.771], [3.584, 1.217, 7.712], [2.849, 1.922, 10.246], [3.217, 6.475, 8.477], [0.104, 4.859, 10.402], [10.067, 2.504, 13.624], [4.282, 10.291, 10.12], [4.707, 9.926, 11.698], [8.299, 2.556, 9.036], [2.497, 7.604, 7.566], [9.806, 0.961, 13.328], [8.548, 8.969, 5.809], [0.393, 4.509, 6.545], [1.672, 8.645, 11.558], [6.854, 7.806, 7.283], [10.115, 5.268, 8.908], [3.981, 1.195, 9.334], [4.52, 8.359, 12.087], [9.142, 8.653, 8.379], [6.147, 5.694, 6.009], [2.276, 0.732, 5.579], [8.913, 0.657, 7.346], [1.376, 3.898, 10.61], [10.33, 0.14, 5.201], [0.649, 0.142, 12.81], [8.212, 4.478, 7.252], [0.195, 9.543, 11.651], [4.796, 1.503, 5.429], [9.256, 4.142, 10.998], [2.027, 4.667, 6.499], [2.892, 6.751, 10.037], [9.685, 8.485, 12.217], [5.312, 2.119, 9.6], [0.05, 9.358, 8.799], [5.382, 3.742, 9.444], [6.81, 9.759, 15.771], [6.242, 10.448, 11.948], [3.117, 4.997, 14.696], [6.69, 4.342, 6.71], [7.545, 0.778, 5.085], [4.416, 7.71, 5.814], [2.776, 3.269, 6.089], [7.46, 0.731, 11.286], [5.593, 3.934, 7.852], [2.401, 5.958, 5.531], [9.656, 5.201, 7.361], [9.346, 6.672, 6.75], [7.329, 2.356, 11.453], [8.824, 0.057, 5.814], [2.869, 3.378, 10.978], [1.485, 7.367, 10.553], [0.758, 7.986, 9.294], [1.202, 10.078, 5.906], [2.55, 5.073, 7.987], [4.798, 6.534, 8.131], [0.554, 6.198, 11.199], [4.04, 4.264, 10.188], [6.364, 1.635, 5.842], [6.709, 4.41, 10.122], [6.475, 1.238, 7.424], [7.954, 3.397, 10.382], [3.366, 1.736, 6.196], [7.773, 1.135, 8.408], [0.888, 9.844, 7.497], [3.53, 3.48, 14.227], [8.456, 7.984, 7.074], [6.737, 3.186, 5.597], [3.253, 3.406, 12.557], [7.549, 0.236, 9.728], [1.851, 8.677, 5.313], [4.675, 3.669, 19.697], [4.51, 2.224, 23.489], [4.152, 1.73, 19.417], [8.003, 3.897, 19.704], [0.887, 8.408, 19.711], [2.758, 1.076, 23.913], [9.195, 0.168, 14.606], [4.334, 10.274, 17.719], [2.756, 10.141, 22.386], [6.262, 10.14, 22.384], [2.324, 7.252, 19.166], [4.509, 3.477, 21.907], [7.883, 4.446, 17.799], [6.261, 8.767, 23.854], [9.76, 8.766, 23.865], [8.02, 8.729, 21.902], [2.778, 2.297, 15.014], [2.757, 6.328, 23.914], [6.302, 9.882, 20.236], [4.509, 0.752, 22.098], [9.757, 4.886, 22.39], [8.009, 6.005, 22.094], [6.26, 1.075, 23.912], [0.739, 4.694, 17.88], [8.027, 8.832, 19.597], [4.509, 7.474, 23.486], [0.869, 3.8, 19.637], [1.001, 8.728, 21.902], [8.012, 3.479, 21.905], [9.746, 9.94, 20.266], [8.042, 0.015, 18.312], [2.717, 9.776, 20.291], [1.008, 0.756, 22.097], [2.756, 4.888, 22.392], [4.508, 6.002, 22.099], [8.015, 0.878, 16.129], [6.233, 4.902, 20.287], [6.261, 3.516, 23.86], [0.728, 7.155, 16.395], [8.011, 0.755, 22.094], [9.787, 1.381, 16.896], [9.752, 4.908, 20.284], [1.008, 3.477, 21.91], [2.755, 8.768, 23.854], [6.259, 6.327, 23.913], [8.011, 2.222, 23.488], [6.259, 4.889, 22.389], [6.334, 3.872, 16.457], [4.51, 8.727, 21.902], [6.244, 1.706, 16.998], [4.788, 4.226, 17.787], [5.915, 0.76, 18.75], [4.699, 7.722, 15.428], [6.549, 2.446, 19.62], [9.561, 2.511, 19.653], [8.011, 7.474, 23.485], [6.714, 7.937, 18.341], [9.755, 3.514, 23.864], [10.048, 0.845, 18.742], [2.767, 0.42, 18.732], [1.006, 7.475, 23.486], [1.015, 9.875, 18.29], [9.756, 6.323, 23.914], [9.759, 10.136, 22.388], [9.759, 1.071, 23.915], [1.007, 6.003, 22.098], [9.782, 6.086, 17.036], [7.726, 2.71, 15.32], [8.842, 0.553, 12.071], [6.568, 7.848, 16.355], [2.759, 3.517, 23.865], [1.008, 2.222, 23.492], [5.071, 6.077, 13.865], [9.998, 8.309, 14.557], [8.476, 7.396, 16.125], [4.722, 0.75, 15.198], [6.394, 5.718, 15.707], [9.779, 4.948, 15.435], [4.471, 7.749, 19.838], [1.404, 1.966, 18.767], [0.676, 3.039, 15.843], [2.954, 8.747, 13.598], [5.121, 3.332, 14.668], [2.791, 4.433, 20.161], [3.862, 0.154, 12.908], [8.523, 4.173, 13.809], [2.81, 6.117, 16.914], [9.621, 7.591, 19.062]]}, "structure_after_r2SCAN": {"cell_angstrom": [10.5, 10.5, 29.0], "elements": "O Si Si O O Si Si O O Si O O Si O O O O O Si O O O O O O O O O Si O O Si O O O Si Si O O O Si O O O Si O O Si O O Si Si Si O Si O O O O Si O O Si Si Si O Si Si O O O O Hf Hf O Hf Hf O O O Hf Hf O O O O O O O O O O Hf O O O Hf Hf Hf O O O O O O Hf O Hf O O O O O O O O O Hf Hf Hf O O O Hf O O O Hf O O Hf Hf Hf O O Hf O O Hf O O Hf O Hf Pb Sr O Sr O O Pb O Sr Pb O O O Pb Sr O", "tags": "1000101111101001001100001010101011101111000010000101110001101010001001101211121122121222121222211212211122211212112222212111111212112122221111221111111111111111", "positions_angstrom": [[0.065, 10.303, 10.102], [2.773, 7.508, 5.966], [5.548, 6.995, 6.771], [3.584, 1.217, 7.712], [2.809, 1.883, 10.205], [3.217, 6.475, 8.477], [0.059, 4.844, 10.391], [9.918, 2.571, 13.524], [4.272, 10.256, 10.075], [4.656, 9.92, 11.667], [8.285, 2.548, 9.047], [2.497, 7.604, 7.566], [9.703, 1.02, 13.252], [8.548, 8.969, 5.809], [0.393, 4.509, 6.545], [1.581, 8.639, 11.566], [6.854, 7.806, 7.283], [10.115, 5.268, 8.908], [3.966, 1.171, 9.32], [4.399, 8.386, 12.127], [9.142, 8.653, 8.379], [6.147, 5.694, 6.009], [2.276, 0.732, 5.579], [8.913, 0.657, 7.346], [1.296, 3.84, 10.497], [10.33, 0.14, 5.201], [0.538, 0.121, 12.82], [8.212, 4.478, 7.252], [0.116, 9.569, 11.593], [4.796, 1.503, 5.429], [9.202, 4.144, 10.984], [2.027, 4.667, 6.499], [2.87, 6.757, 10.036], [9.554, 8.501, 12.021], [5.284, 2.105, 9.597], [0.05, 9.358, 8.799], [5.343, 3.724, 9.433], [6.484, 9.902, 15.546], [6.215, 10.384, 11.923], [2.716, 5.072, 14.553], [6.69, 4.342, 6.71], [7.545, 0.778, 5.085], [4.416, 7.71, 5.814], [2.776, 3.269, 6.089], [7.402, 0.703, 11.244], [5.593, 3.934, 7.852], [2.401, 5.958, 5.531], [9.656, 5.201, 7.361], [9.346, 6.672, 6.75], [7.247, 2.328, 11.439], [8.824, 0.057, 5.814], [2.784, 3.352, 10.891], [1.452, 7.357, 10.555], [0.741, 7.976, 9.29], [1.202, 10.078, 5.906], [2.55, 5.073, 7.987], [4.798, 6.534, 8.131], [0.552, 6.161, 11.204], [3.98, 4.236, 10.14], [6.364, 1.635, 5.842], [6.662, 4.391, 10.127], [6.475, 1.238, 7.424], [7.902, 3.378, 10.388], [3.366, 1.736, 6.196], [7.773, 1.135, 8.408], [0.888, 9.844, 7.497], [3.222, 3.582, 14.127], [8.456, 7.984, 7.074], [6.737, 3.186, 5.597], [3.069, 3.435, 12.473], [7.499, 0.211, 9.692], [1.851, 8.677, 5.313], [4.332, 3.886, 19.436], [4.149, 2.454, 23.222], [3.798, 1.95, 19.126], [7.657, 4.1, 19.468], [0.553, 8.659, 19.442], [2.398, 1.306, 23.646], [8.976, 0.244, 14.48], [4.013, 10.466, 17.474], [2.396, 10.371, 22.119], [5.901, 10.37, 22.117], [1.996, 7.497, 18.938], [4.149, 3.707, 21.64], [7.594, 4.643, 17.561], [5.901, 8.997, 23.587], [9.399, 8.996, 23.598], [7.66, 8.959, 21.636], [2.502, 2.375, 14.912], [2.397, 6.558, 23.647], [5.964, 10.094, 19.971], [4.149, 0.982, 21.831], [9.396, 5.116, 22.123], [7.648, 6.235, 21.827], [5.9, 1.305, 23.645], [0.435, 4.918, 17.685], [7.698, 9.045, 19.335], [4.148, 7.704, 23.219], [0.525, 3.997, 19.414], [0.641, 8.958, 21.636], [7.651, 3.709, 21.638], [9.403, 10.156, 20.004], [7.731, 0.196, 18.041], [2.331, 10.054, 20.016], [0.648, 0.986, 21.83], [2.395, 5.118, 22.125], [4.147, 6.232, 21.832], [7.719, 1.032, 15.899], [5.883, 5.129, 20.022], [5.9, 3.746, 23.593], [0.425, 7.365, 16.248], [7.651, 0.985, 21.827], [9.426, 1.683, 16.678], [9.395, 5.129, 20.02], [0.648, 3.707, 21.643], [2.394, 8.998, 23.587], [5.898, 6.557, 23.646], [7.651, 2.452, 23.221], [5.898, 5.119, 22.122], [6.058, 4.057, 16.229], [4.15, 8.957, 21.636], [5.965, 1.896, 16.779], [4.49, 4.439, 17.53], [5.562, 0.978, 18.512], [4.356, 7.786, 15.265], [6.189, 2.662, 19.391], [9.217, 2.713, 19.445], [7.65, 7.704, 23.218], [6.377, 8.107, 18.113], [9.394, 3.744, 23.597], [9.709, 1.075, 18.488], [2.417, 0.645, 18.426], [0.645, 7.705, 23.22], [0.665, 10.106, 17.998], [9.395, 6.553, 23.648], [9.399, 10.366, 22.121], [9.398, 1.301, 23.648], [0.646, 6.233, 21.832], [9.482, 6.288, 16.889], [7.414, 2.85, 15.062], [8.838, 0.572, 11.937], [6.252, 7.998, 16.129], [2.398, 3.747, 23.598], [0.648, 2.452, 23.225], [4.738, 6.162, 13.628], [9.704, 8.354, 14.372], [8.163, 7.572, 15.974], [4.477, 0.937, 15.034], [6.161, 5.874, 15.41], [9.51, 5.162, 15.257], [4.154, 7.95, 19.579], [1.056, 2.199, 18.494], [0.443, 3.276, 15.71], [2.778, 8.924, 13.618], [4.811, 3.499, 14.555], [2.448, 4.649, 19.902], [3.792, 0.245, 12.784], [8.321, 4.31, 13.634], [2.516, 6.318, 16.71], [9.293, 7.803, 18.809]]}, "run_times": ["melt and quench of 2 cells with the learned potential PET-MAD, 64 runs (160 atoms): 3,573 to 6,079 s each on 4 vCPUs (AMD EPYC, Intel Xeon).", "r²SCAN relaxation, 128 runs (160 atoms): 104 to 586 s each on 16 vCPUs (AMD EPYC, Intel Xeon).", "HSE06 single point, 4 runs (160 atoms): 405 to 635 s each on 16 vCPUs (AMD EPYC)."]}